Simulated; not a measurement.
{"formula": "CuPdPt2O6", "space_group": "Cmmm", "property": "magnetocrystalline anisotropy and orbital moments", "method": {"name": "r²SCAN with spin–orbit coupling, by second variation with a local stand-in for r²SCAN's exchange–correlation kernel in the spins' response", "program": "dft", "known_error": "On insulators with first-row d³ or high-spin d⁵ ions in our tests, it missed the measured anisotropy by up to 0.35 meV per magnetic atom."}, "notes": ["The finest k-mesh has 1,728 points, with 127 empty bands and a smearing of 0.1 eV.", "The remaining notes are on the crystal's structure and ground state.", "In our tests on ten oxides and oxychlorides of divalent Cu, the gap in r²SCAN with a U missed measured ones by 0.4 eV on average, and was from 1.0 too narrow to 0.4 too wide.", "r²SCAN+U can choose the wrong magnetic order, or give one to a crystal that really has none.", "Where Cu is beyond divalent, the gap and the moments can be false: r²SCAN with a U gave both to LaCuO₃, whose films are paramagnetic metals (Wang et al., arXiv:2504.07369, 2025)."], "caution": "Some of these results are doubtful; see the notes after them.", "structure": {"cell": {"a": 7.115, "b": 9.944, "c": 3.138}, "sites": [["Cu", "2a", 0, 0, 0], ["Pd", "2b", 0.5, 0, 0], ["Pt", "4f", 0.25, 0.25, 0.5], ["O", "4j", 0, 0.1455, 0.5], ["O", "8p", 0.2075, 0.3709, 0]], "relaxed_in": "r²SCAN+U (U = 3 eV on Cu)", "starting_structure": "a calculated one from the Open Quantum Materials Database"}, "values": {"anisotropy_constant_MJ_per_m3": null}, "ground_state": {"method": "r²SCAN+U", "program": "dft", "energy_above_hull_meV_per_atom": 0, "magnetic_order": "antiferromagnetic"}, "notes_on_the_results": {"notes": ["None of the figures below is given as a value, since r²SCAN loses the gap that the crystal has in its ground state.", "Spin–orbit coupling is added to the collinear state by second variation. In r²SCAN the spin moments within atomic spheres are Cu ±0.61 μB. This calculation leaves out the U, so its moments and gap differ from the ground state's.", "The easiest direction comes out as b. Spins along c cost 0.071 meV per magnetic atom more, and along a, the hardest, 0.647. The barrier between the first two is K = 0.103 MJ/m³, to within about 0.007 from the k-points and their smearing.", "Orbital moments within atomic spheres, in second variation, with the spins along b and then along c, and positive where parallel to the atom's spin: Cu 0.020 and 0.031 μB.", "In the calculated order, spins are opposed in all of the Cu–Cu pairs at 3.14 Å. The real crystal's pattern can be another."]}, "run_times": {"this_property": ["r²SCAN single point with force-theorem magnetic anisotropy, 3 runs (20 atoms, spin-polarised): from 30 s (75 k-points) to 3.5 min (6×6×6 k-mesh, 12×12×12 k-mesh for the non-self-consistent bands) on 16 vCPUs (AMD EPYC), summing to 5.0 min.", "pymatgen, Ewald sums of magnetic dipoles: 1 s on 4 vCPUs (AMD EPYC).", "Together these used 80 vCPU-minutes."]}}